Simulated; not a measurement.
{"material": "amorphous SiO₂/largely crystalline HfO₂ with an oxide layer of 75% B and 25% Ce", "family": "dipole layers between amorphous silica and largely crystalline hafnia", "design": {"dopant": "B", "codopant": "Ce", "share": 25}, "added_cations_1e14_per_cm2": {"B": 5.44, "Ce": 1.81}, "method": "Learned potentials made this structure. NEP89 quenched the two films, and PET-MAD relaxed them, and then, with every mass set to 25 u, melted the middle of the stack at 5000 K, held it at 3200 K for 4.5 ps, cooled it to 1400 K in 9 ps and then to 100 K, and relaxed it. r²SCAN at 500 eV (PAW, Γ point, dipole correction) then relaxed it for up to 12 steps, towards 0.12 eV/Å. Atoms tagged 0 stayed where the potentials put them, and those tagged 2 moved as one body. The undoped stacks' and crystalline oxides' values were calculated beforehand in the DFT code, with the same PAW files. A threshold shift is the vacuum step of a blank, which is the same stack with a layer of HfO₂, less this stack's.", "check_against_measurements": "This method missed its check: for six elements, differences between mean shifts were 0.32 V off, where 0.25 was allowed and predicting no change gives 0.44. That supports a large change's direction, and not its size. The other quantities are unchecked. No measured shift was compared for B. No measured shift was compared for Ce.", "limits": "There is no silicon channel, gate metal or fixed charge, and the layer was put at the interface by hand. The potentials have no explicit long-range electrostatics. PET-MAD's energies favour large dipoles more than r²SCAN's do, so it probably exaggerates differences between layers. The slab's free faces can set its gap. The melt's height is fixed by an assumed volume for each oxide, which the added thickness mostly repeats.", "note": "This is one small glass. Its step scatters from glass to glass by 0.6 to 1.2 V, depending on the layer, so only the mean of many is a prediction. A state's shares are as the DFT code divides it among the atoms, and another division would give other shares.", "zero_of_the_shifts": "The blank only adds HfO₂ to HfO₂, which should shift nothing, yet its vacuum step lies 0.26 ± 0.05 V from that of the stack with no layer, for an unknown cause. So the zero of these shifts is unsure by about that much, and those from the blank were mostly more negative than the measured ones.", "threshold_shift_of_all_cells_V": {"mean": -0.508, "standard_error": 0.073, "cells": 122, "mean_from_the_stack_with_no_layer": -0.241}, "r2SCAN": {"vacuum_step_hafnia_less_silica_eV": -0.979, "slab_gap_eV": 1.322, "highest_filled_state_shares": {"O": 0.94, "Si": 0.0, "Hf": 0.02, "B": 0.01, "Ce": 0.02}, "lowest_empty_state_shares": {"O": 0.05, "Si": 0.0, "Hf": 0.0, "B": 0.0, "Ce": 0.95}, "threshold_shift_V": -0.028, "largest_force_left_eV_per_angstrom": 0.07, "dopants": {"B": {"effective_coordination_number": 3.28, "oxygen_bond_angstrom": 1.404, "share_of_its_oxygens_on_Si": 0.12, "share_of_its_oxygens_on_Hf": 0.62}, "Ce": {"effective_coordination_number": 5.91, "oxygen_bond_angstrom": 2.312, "share_of_its_oxygens_on_Si": 0.15, "share_of_its_oxygens_on_Hf": 0.69}}, "Si_O_Si_bridges": 43, "oxygens_on_one_Si": 9, "O_O_bonds": 0}, "structure_from_the_learned_potentials": {"cell_angstrom": [10.5, 10.5, 29.0], "elements": "O Si O Si O O O O O O Si O Si O O O O Si O Si O O O Si O O Si O O O O Si Si Si O O Si O Si O O O O O O O Si Si Si O Si O Si Si O Si O O O O Si O Si Si O O O O O O Si O O Hf O O Hf Hf Hf Hf O Hf O O Hf O Hf Hf Hf Hf O Hf O O O Hf O O Hf Hf O O O O O O O O O O O Hf Hf O O O O O Hf O Hf Hf O Hf Hf O O O Hf O O O O O O O Hf O O O O O O O O B O B O B B B O O O O Ce O O O O Ce B O O", "tags": "011100111010010010100100011001100000111000110001110100000111101111111011211212222112122221111221122112222122121211212221211211122221121111121211111111111111111111111", "positions_angstrom": [[3.092, 1.121, 7.676], [8.232, 8.159, 10.684], [5.355, 5.957, 9.874], [4.671, 9.306, 12.437], [2.183, 6.984, 5.885], [3.866, 6.94, 7.926], [1.522, 2.311, 9.53], [9.755, 7.909, 10.133], [2.533, 1.344, 11.717], [9.058, 6.115, 8.594], [2.008, 10.363, 11.301], [5.565, 9.463, 7.518], [1.804, 0.98, 8.642], [0.412, 5.541, 10.429], [3.583, 2.873, 5.862], [0.832, 9.074, 6.524], [9.24, 0.975, 9.917], [8.568, 6.41, 7.084], [2.022, 10.236, 9.671], [7.041, 9.083, 8.079], [3.903, 4.361, 8.159], [7.477, 6.859, 11.243], [1.005, 6.893, 8.197], [4.42, 4.039, 6.645], [9.868, 6.897, 6.194], [5.173, 7.895, 11.836], [6.484, 1.383, 11.781], [9.535, 0.22, 5.515], [8.294, 2.97, 8.145], [0.248, 2.568, 11.909], [3.078, 9.38, 11.984], [8.001, 0.454, 6.048], [0.483, 0.132, 6.25], [3.167, 1.306, 6.071], [6.786, 10.088, 5.31], [8.024, 4.979, 6.461], [1.827, 5.459, 11.254], [8.621, 3.429, 10.729], [6.327, 6.852, 15.674], [7.524, 7.674, 7.326], [7.779, 2.079, 5.87], [0.487, 0.898, 7.697], [7.191, 8.853, 9.636], [8.982, 3.636, 13.514], [7.997, 10.326, 7.577], [5.934, 3.531, 6.852], [3.774, 6.914, 6.281], [8.226, 2.277, 9.627], [1.667, 2.565, 11.121], [0.828, 10.163, 15.672], [7.532, 3.424, 6.793], [5.615, 5.351, 12.438], [3.947, 5.738, 9.032], [5.308, 9.598, 5.921], [4.627, 8.132, 5.57], [0.841, 7.464, 6.673], [4.285, 0.281, 5.503], [6.774, 1.719, 10.197], [5.659, 0.0, 11.85], [8.489, 9.393, 11.708], [9.375, 0.191, 11.361], [4.343, 5.45, 5.817], [10.377, 6.609, 9.355], [5.867, 6.493, 11.348], [0.411, 10.312, 11.722], [1.584, 5.938, 12.757], [2.403, 3.94, 11.369], [2.865, 6.098, 10.186], [8.415, 1.321, 12.259], [1.712, 0.873, 5.439], [9.188, 2.907, 12.158], [7.654, 6.991, 14.758], [3.774, 3.118, 21.683], [5.324, 4.126, 13.94], [3.356, 3.976, 14.183], [8.974, 8.364, 23.638], [9.817, 9.601, 19.637], [10.271, 3.113, 23.266], [2.36, 8.366, 22.165], [5.023, 3.114, 23.267], [6.495, 10.114, 21.875], [6.231, 3.076, 19.408], [4.634, 9.461, 14.049], [9.024, 6.613, 21.68], [9.114, 6.874, 16.157], [8.974, 1.366, 23.637], [10.271, 6.613, 23.265], [10.272, 10.113, 23.266], [7.608, 1.364, 22.162], [9.488, 2.674, 19.511], [3.119, 8.432, 20.079], [3.113, 3.162, 19.425], [9.732, 2.565, 17.477], [9.023, 10.112, 21.68], [3.725, 8.367, 23.641], [7.52, 6.658, 19.152], [4.739, 1.683, 19.278], [3.725, 4.87, 23.642], [2.359, 4.867, 22.166], [3.927, 6.633, 19.544], [4.977, 2.352, 15.918], [0.915, 4.864, 23.688], [3.725, 1.367, 23.64], [8.975, 4.865, 23.638], [1.246, 6.616, 21.877], [8.944, 9.263, 15.795], [9.025, 3.114, 21.679], [6.168, 8.363, 23.686], [10.403, 1.051, 19.874], [6.496, 3.113, 21.877], [7.162, 6.6, 17.116], [5.022, 10.113, 23.267], [0.99, 1.452, 16.808], [3.105, 7.19, 17.75], [6.167, 1.363, 23.688], [9.328, 6.434, 18.19], [1.246, 3.114, 21.878], [1.246, 10.116, 21.878], [7.609, 4.864, 22.162], [8.086, 8.454, 19.925], [2.358, 1.365, 22.166], [0.576, 6.094, 19.131], [0.446, 8.046, 19.761], [7.608, 8.364, 22.163], [3.612, 10.37, 19.531], [2.409, 5.094, 20.008], [10.158, 10.152, 17.695], [3.774, 10.115, 21.682], [5.022, 6.613, 23.266], [6.495, 6.613, 21.875], [3.774, 6.617, 21.682], [2.579, 10.126, 17.876], [1.473, 5.523, 17.364], [0.917, 8.364, 23.69], [5.491, 8.239, 15.854], [6.741, 2.86, 17.532], [9.071, 3.076, 15.509], [8.653, 1.096, 15.332], [10.374, 4.428, 19.775], [0.917, 1.363, 23.69], [0.594, 2.71, 15.266], [6.167, 4.863, 23.688], [6.884, 10.061, 14.872], [0.268, 8.04, 16.513], [5.386, 5.619, 15.288], [5.621, 9.539, 15.212], [9.798, 5.116, 15.571], [2.352, 6.442, 16.879], [7.43, 4.754, 19.952], [4.251, 1.163, 15.942], [10.294, 9.401, 16.437], [8.148, 10.324, 15.342], [7.676, 1.76, 19.986], [4.881, 10.442, 16.2], [2.432, 1.298, 20.13], [5.666, 7.314, 19.238], [1.55, 4.78, 14.654], [6.936, 3.42, 15.276], [4.706, 4.444, 19.166], [2.474, 6.702, 15.543], [5.972, 2.514, 12.736], [2.78, 9.139, 16.007], [6.232, 2.829, 16.285], [2.927, 1.084, 15.727], [2.154, 2.706, 17.837]]}, "structure_after_r2SCAN": {"cell_angstrom": [10.5, 10.5, 29.0], "elements": "O Si O Si O O O O O O Si O Si O O O O Si O Si O O O Si O O Si O O O O Si Si Si O O Si O Si O O O O O O O Si Si Si O Si O Si Si O Si O O O O Si O Si Si O O O O O O Si O O Hf O O Hf Hf Hf Hf O Hf O O Hf O Hf Hf Hf Hf O Hf O O O Hf O O Hf Hf O O O O O O O O O O O Hf Hf O O O O O Hf O Hf Hf O Hf Hf O O O Hf O O O O O O O Hf O O O O O O O O B O B O B B B O O O O Ce O O O O Ce B O O", "tags": "011100111010010010100100011001100000111000110001110100000111101111111011211212222112122221111221122112222122121211212221211211122221121111121211111111111111111111111", "positions_angstrom": [[3.092, 1.121, 7.676], [8.265, 8.233, 10.66], [5.38, 6.014, 9.804], [4.755, 9.349, 12.384], [2.183, 6.984, 5.885], [3.866, 6.94, 7.926], [1.579, 2.336, 9.528], [9.763, 8.005, 10.043], [2.536, 1.36, 11.731], [9.058, 6.115, 8.594], [2.041, 10.368, 11.315], [5.565, 9.463, 7.518], [1.804, 0.98, 8.642], [0.376, 5.634, 10.467], [3.583, 2.873, 5.862], [0.832, 9.074, 6.524], [9.255, 0.972, 9.904], [8.568, 6.41, 7.084], [2.045, 10.251, 9.681], [7.041, 9.083, 8.079], [3.903, 4.361, 8.159], [7.542, 6.898, 11.171], [1.005, 6.893, 8.197], [4.42, 4.039, 6.645], [9.868, 6.897, 6.194], [5.237, 7.95, 11.753], [6.542, 1.428, 11.757], [9.535, 0.22, 5.515], [8.294, 2.97, 8.145], [0.171, 2.341, 11.813], [3.141, 9.417, 12.005], [8.001, 0.454, 6.048], [0.483, 0.132, 6.25], [3.167, 1.306, 6.071], [6.786, 10.088, 5.31], [8.024, 4.979, 6.461], [1.785, 5.528, 11.282], [8.642, 3.456, 10.677], [6.648, 7.014, 15.499], [7.524, 7.674, 7.326], [7.779, 2.079, 5.87], [0.487, 0.898, 7.697], [7.189, 8.908, 9.638], [9.158, 3.784, 13.385], [7.997, 10.326, 7.577], [5.934, 3.531, 6.852], [3.774, 6.914, 6.281], [8.242, 2.275, 9.608], [1.628, 2.548, 11.134], [1.058, 10.49, 15.338], [7.532, 3.424, 6.793], [5.694, 5.403, 12.32], [3.947, 5.738, 9.032], [5.308, 9.598, 5.921], [4.627, 8.132, 5.57], [0.841, 7.464, 6.673], [4.285, 0.281, 5.503], [6.787, 1.753, 10.162], [5.695, 0.059, 11.801], [8.524, 9.443, 11.704], [9.432, 0.234, 11.366], [4.343, 5.45, 5.817], [10.361, 6.656, 9.344], [5.933, 6.556, 11.252], [0.448, 10.243, 11.726], [1.68, 6.183, 12.726], [2.168, 3.97, 11.566], [2.876, 5.999, 10.193], [8.384, 1.363, 12.231], [1.712, 0.873, 5.439], [9.196, 2.926, 12.097], [7.923, 7.188, 14.512], [4.24, 3.394, 21.372], [5.514, 4.252, 13.864], [3.576, 4.12, 14.156], [9.441, 8.64, 23.327], [10.216, 9.872, 19.334], [10.738, 3.389, 22.955], [2.826, 8.641, 21.854], [5.49, 3.389, 22.957], [6.961, 10.389, 21.565], [6.646, 3.298, 19.145], [4.796, 9.497, 14.001], [9.49, 6.888, 21.369], [9.435, 7.122, 15.843], [9.441, 1.642, 23.327], [10.738, 6.888, 22.955], [10.739, 10.388, 22.956], [8.075, 1.639, 21.851], [9.927, 2.964, 19.276], [3.615, 8.714, 19.756], [3.534, 3.43, 19.1], [10.1, 2.798, 17.26], [9.49, 10.388, 21.37], [4.192, 8.642, 23.33], [7.977, 6.902, 18.891], [5.17, 1.915, 18.973], [4.191, 5.146, 23.331], [2.825, 5.142, 21.855], [4.366, 6.889, 19.257], [5.298, 2.49, 15.766], [1.382, 5.139, 23.377], [4.191, 1.642, 23.33], [9.441, 5.141, 23.328], [1.713, 6.891, 21.566], [9.21, 9.482, 15.487], [9.492, 3.39, 21.369], [6.634, 8.638, 23.375], [10.869, 1.325, 19.499], [6.963, 3.389, 21.566], [7.582, 6.715, 16.866], [5.489, 10.388, 22.956], [1.331, 1.654, 16.635], [3.319, 7.412, 17.568], [6.634, 1.639, 23.378], [9.777, 6.833, 17.887], [1.712, 3.39, 21.568], [1.712, 10.391, 21.567], [8.076, 5.139, 21.852], [8.497, 8.723, 19.653], [2.825, 1.641, 21.855], [1.037, 6.411, 18.803], [0.897, 8.363, 19.473], [8.075, 8.64, 21.852], [3.991, 10.644, 19.171], [2.845, 5.361, 19.681], [10.439, 10.357, 17.369], [4.24, 10.39, 21.371], [5.489, 6.888, 22.955], [6.962, 6.889, 21.564], [4.241, 6.892, 21.371], [2.782, 10.453, 17.612], [1.819, 5.722, 16.973], [1.383, 8.64, 23.379], [5.868, 8.409, 15.797], [7.183, 2.988, 17.279], [9.309, 3.253, 15.384], [8.826, 1.313, 15.164], [10.788, 4.766, 19.42], [1.383, 1.639, 23.379], [0.834, 2.893, 15.056], [6.634, 5.138, 23.377], [7.07, 10.271, 14.699], [0.641, 8.327, 16.078], [5.664, 5.811, 15.148], [5.865, 9.674, 15.135], [10.072, 5.317, 15.359], [2.719, 6.673, 16.583], [7.892, 4.988, 19.65], [4.534, 1.325, 15.756], [10.567, 9.677, 16.076], [8.351, 10.536, 15.127], [8.132, 2.009, 19.707], [5.111, 10.593, 16.09], [2.872, 1.591, 19.826], [6.112, 7.503, 18.891], [1.766, 4.931, 14.569], [7.19, 3.636, 15.074], [5.152, 4.678, 18.85], [2.892, 7.008, 15.283], [6.044, 2.586, 12.69], [2.933, 9.334, 15.708], [6.561, 2.978, 16.082], [3.23, 1.292, 15.446], [2.554, 2.98, 17.525]]}, "run_times": ["melt and quench of 2 cells with the learned potential PET-MAD, 64 runs (165 atoms): 2,127 to 4,550 s each on 4 vCPUs (AMD EPYC, Intel Xeon).", "r²SCAN relaxation, 126 runs (165 atoms): 375 to 9,217 s each on 16 vCPUs (AMD EPYC, Intel Xeon).", "HSE06 single point, 3 runs (165 atoms): 893 to 955 s each on 16 vCPUs (Intel Xeon).", "r²SCAN relaxation, with no result as it passed its time limit: 21,604 s on 16 vCPUs (Intel Xeon)."]}